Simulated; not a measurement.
{"material": "amorphous SiO₂/largely crystalline HfO₂ with an oxide layer of 75% Mg and 25% Pr", "family": "dipole layers between amorphous silica and largely crystalline hafnia", "design": {"dopant": "Mg", "codopant": "Pr", "share": 25}, "added_cations_1e14_per_cm2": {"Mg": 5.44, "Pr": 1.81}, "method": "Learned potentials made this structure. NEP89 quenched the two films, and PET-MAD relaxed them, and then, with every mass set to 25 u, melted the middle of the stack at 5000 K, held it at 3200 K for 4.5 ps, cooled it to 1400 K in 9 ps and then to 100 K, and relaxed it. r²SCAN in our DFT code at 500 eV (PAW, Γ point, dipole correction) then relaxed it for up to 12 steps, towards 0.12 eV/Å. Atoms tagged 0 stayed where the potentials put them, and those tagged 2 moved as one body. The undoped stacks' and crystalline oxides' values were calculated beforehand in our DFT code, with the same PAW files. A threshold shift is the vacuum step of a blank, which is the same stack with a layer of HfO₂, less this stack's. The learned potential is poor for open 4f shells, so it melted La in place of Pr, and only the DFT relaxation tells the two apart. There Pr is trivalent, with its 4f electrons held in the core, so their levels are left out of the gap.", "check_against_measurements": "This method missed its check: for six elements, differences between mean shifts were 0.32 V off, where 0.25 was allowed and predicting no change gives 0.44. That supports a large change's direction, and not its size. The other quantities are unchecked. No measured shift was compared for Pr.", "limits": "There is no silicon channel, gate metal or fixed charge, and the layer was put at the interface by hand. The potentials have no explicit long-range electrostatics. PET-MAD's energies favour large dipoles more than r²SCAN's do, so it probably exaggerates differences between layers. The slab's free faces can set its gap. The melt's height is fixed by an assumed volume for each oxide, which the added thickness mostly repeats.", "note": "This is one small glass. Its step scatters from glass to glass by 0.6 to 1.2 V, depending on the layer, so only the mean of many is a prediction. A state's shares are as our DFT code divides it among the atoms, and another division would give other shares.", "caution": "Some of these results are doubtful; see the notes after them.", "zero_of_the_shifts": "The blank only adds HfO₂ to HfO₂, which should shift nothing, yet its vacuum step lies 0.26 ± 0.05 V from that of the stack with no layer, for an unknown cause. So the zero of these shifts is unsure by about that much, and those from the blank were mostly more negative than the measured ones.", "threshold_shift_of_all_cells_V": {"mean": -0.412, "standard_error": 0.072, "cells": 128, "mean_from_the_stack_with_no_layer": -0.147}, "r2SCAN": {"vacuum_step_hafnia_less_silica_eV": -1.943, "slab_gap_eV": 3.816, "highest_filled_state_shares": {"Si": 0.04, "O": 0.94, "Hf": 0.0, "Mg": 0.01, "Pr": 0.0}, "lowest_empty_state_shares": {"Si": 0.0, "O": 0.4, "Hf": 0.6, "Mg": 0.0, "Pr": 0.0}, "threshold_shift_V": -0.149, "largest_force_left_eV_per_angstrom": 0.06, "dopants": {"Mg": {"effective_coordination_number": 4.03, "oxygen_bond_angstrom": 2.008, "share_of_its_oxygens_on_Si": 0.5, "share_of_its_oxygens_on_Hf": 0.68}, "Pr": {"effective_coordination_number": 4.34, "oxygen_bond_angstrom": 2.341, "share_of_its_oxygens_on_Si": 0.43, "share_of_its_oxygens_on_Hf": 0.57}}, "Si_O_Si_bridges": 40, "oxygens_on_one_Si": 16, "O_O_bonds": 0}, "structure_from_the_learned_potentials": {"cell_angstrom": [10.5, 10.5, 28.0], "elements": "Si O Si Si Si O O O O Si O O Si O O O O O Si O O Si O O Si Si O Si O Si O O O O Si O O Si O Si O O O Si Si O Si Si Si O Si O O O Si O O O O O O O O Si O O O O O Si O O O Hf Hf Hf Hf Hf Hf O Hf O Hf O O O O O Hf Hf O O O O Hf O O O Hf O O O O O Hf O O O O Hf Hf Hf Hf O O O O O O O O Hf O Hf O O O Hf O O O O Hf O O O O Hf O Hf O O Hf O Mg Mg O Mg O Pr O Mg Mg Mg O O O O O Pr O", "tags": "11110110001110111110001100100110001001000111100100111100011001000011011112122121111121212221122221111212121121221211221111211221112211222222122211111111111111111", "positions_angstrom": [[10.225, 9.056, 15.623], [2.388, 3.428, 12.978], [8.076, 8.368, 11.351], [2.095, 6.954, 9.242], [8.864, 7.868, 6.192], [9.96, 1.611, 12.049], [1.012, 5.725, 9.222], [5.533, 2.681, 6.53], [7.373, 4.471, 5.89], [2.384, 2.802, 8.745], [2.879, 0.259, 17.015], [9.302, 4.415, 10.021], [5.569, 4.568, 11.555], [10.433, 10.126, 8.421], [3.782, 9.637, 9.807], [8.757, 1.194, 9.667], [3.687, 9.966, 14.662], [3.147, 1.703, 9.599], [7.827, 7.432, 9.194], [9.747, 3.645, 5.241], [7.304, 3.575, 8.334], [9.928, 2.061, 5.621], [4.863, 4.879, 10.132], [1.312, 9.228, 15.229], [4.35, 5.27, 8.65], [6.373, 3.944, 7.04], [2.407, 7.237, 10.801], [0.784, 9.171, 7.408], [3.167, 4.187, 8.53], [3.87, 5.887, 15.474], [4.374, 4.441, 14.914], [6.188, 0.344, 5.511], [8.029, 0.079, 7.356], [1.421, 7.861, 8.094], [10.46, 4.537, 8.905], [2.064, 2.247, 7.282], [4.922, 0.519, 7.864], [5.778, 1.601, 11.814], [10.311, 8.581, 6.272], [8.949, 4.845, 6.022], [3.718, 6.763, 8.729], [6.272, 9.46, 14.361], [9.077, 7.631, 10.224], [7.737, 4.475, 9.642], [4.303, 0.537, 9.374], [1.906, 10.106, 6.725], [2.13, 1.106, 6.149], [8.73, 0.94, 11.298], [5.07, 1.144, 6.364], [5.334, 5.141, 7.381], [4.918, 9.724, 13.601], [4.676, 8.495, 12.62], [5.508, 1.146, 10.316], [7.242, 5.944, 9.189], [7.746, 10.481, 5.751], [3.649, 1.097, 5.565], [9.071, 6.394, 5.517], [5.142, 5.726, 12.539], [5.149, 3.087, 12.258], [9.815, 1.931, 7.25], [0.899, 1.515, 5.15], [4.834, 0.773, 12.905], [9.45, 4.824, 7.58], [9.256, 0.728, 8.189], [8.181, 7.773, 7.677], [7.981, 8.925, 5.311], [5.142, 6.918, 15.408], [7.36, 1.531, 12.04], [8.751, 1.072, 5.034], [2.777, 9.539, 15.889], [6.797, 8.337, 10.147], [0.878, 3.226, 9.21], [7.237, 0.913, 17.184], [7.011, 9.167, 22.537], [5.357, 7.422, 17.467], [8.761, 6.583, 21.438], [5.258, 1.331, 21.436], [3.594, 4.645, 18.835], [5.258, 6.58, 21.44], [5.359, 3.785, 19.22], [6.997, 4.838, 18.852], [8.634, 9.853, 11.583], [9.387, 5.481, 15.186], [2.534, 6.365, 14.761], [1.757, 10.462, 22.907], [6.993, 3.542, 17.205], [0.014, 5.174, 20.959], [1.774, 6.206, 19.278], [0.01, 9.17, 22.538], [1.758, 6.581, 21.443], [0.006, 10.424, 20.954], [1.856, 1.088, 19.27], [8.892, 3.793, 18.885], [3.507, 10.419, 20.952], [0.01, 3.917, 22.54], [7.01, 2.444, 21.148], [1.757, 2.768, 22.964], [5.224, 6.303, 19.208], [8.709, 7.577, 17.701], [0.002, 1.24, 17.406], [8.773, 6.346, 19.341], [8.76, 8.018, 22.965], [5.412, 2.18, 15.371], [5.258, 10.46, 22.909], [6.954, 10.204, 18.817], [0.01, 7.7, 21.148], [8.722, 1.094, 19.293], [5.241, 0.947, 19.179], [8.757, 10.46, 22.913], [3.422, 10.04, 18.922], [8.76, 1.332, 21.438], [3.51, 9.167, 22.536], [10.494, 10.279, 18.874], [1.759, 8.021, 22.966], [7.052, 8.77, 17.152], [10.446, 8.841, 17.285], [7.011, 10.417, 20.952], [3.508, 7.693, 21.151], [9.57, 3.506, 15.954], [10.266, 6.109, 17.216], [2.187, 2.179, 15.32], [8.718, 2.358, 17.472], [0.009, 2.452, 21.145], [1.922, 2.114, 17.353], [7.069, 4.174, 11.084], [7.01, 7.694, 21.149], [8.756, 5.21, 22.91], [3.849, 2.574, 14.231], [8.737, 9.069, 19.083], [1.705, 9.048, 19.107], [5.259, 2.768, 22.962], [3.505, 5.167, 20.956], [0.038, 5.039, 18.9], [1.485, 3.768, 18.462], [7.007, 5.168, 20.954], [3.508, 2.444, 21.149], [5.257, 5.209, 22.912], [3.508, 3.916, 22.54], [8.761, 2.768, 22.966], [1.756, 1.333, 21.434], [3.753, 5.801, 17.142], [5.26, 8.019, 22.963], [7.009, 3.916, 22.538], [1.759, 5.211, 22.919], [1.62, 7.522, 17.818], [6.343, 3.966, 15.365], [3.275, 8.373, 16.936], [4.316, 8.13, 10.761], [0.05, 4.985, 13.705], [2.119, 5.653, 12.659], [3.671, 2.999, 17.6], [6.182, 7.09, 13.62], [5.476, 2.227, 17.527], [7.429, 10.154, 15.626], [7.092, 6.269, 17.385], [9.33, 10.302, 15.234], [7.58, 5.245, 14.632], [9.4, 7.644, 15.407], [7.738, 7.542, 12.622], [0.281, 2.604, 13.834], [5.161, 8.963, 18.806]]}, "structure_after_r2SCAN": {"cell_angstrom": [10.5, 10.5, 28.0], "elements": "Si O Si Si Si O O O O Si O O Si O O O O O Si O O Si O O Si Si O Si O Si O O O O Si O O Si O Si O O O Si Si O Si Si Si O Si O O O Si O O O O O O O O Si O O O O O Si O O O Hf Hf Hf Hf Hf Hf O Hf O Hf O O O O O Hf Hf O O O O Hf O O O Hf O O O O O Hf O O O O Hf Hf Hf Hf O O O O O O O O Hf O Hf O O O Hf O O O O Hf O O O O Hf O Hf O O Hf O Mg Mg O Mg O Pr O Mg Mg Mg O O O O O Pr O", "tags": "11110110001110111110001100100110001001000111100100111100011001000011011112122121111121212221122221111212121121221211221111211221112211222222122211111111111111111", "positions_angstrom": [[10.332, 9.102, 15.477], [2.516, 3.483, 12.886], [8.178, 8.379, 11.325], [2.092, 6.951, 9.23], [8.864, 7.868, 6.192], [10.038, 1.631, 11.995], [1.026, 5.718, 9.206], [5.533, 2.681, 6.53], [7.373, 4.471, 5.89], [2.384, 2.802, 8.745], [2.961, 0.283, 16.886], [9.315, 4.422, 10.008], [5.603, 4.588, 11.532], [10.433, 10.126, 8.421], [3.854, 9.689, 9.861], [8.767, 1.217, 9.654], [3.784, 10.009, 14.554], [3.156, 1.718, 9.608], [7.873, 7.433, 9.195], [9.747, 3.645, 5.241], [7.304, 3.575, 8.334], [9.928, 2.061, 5.621], [4.88, 4.872, 10.118], [1.422, 9.245, 15.089], [4.35, 5.27, 8.65], [6.373, 3.944, 7.04], [2.417, 7.267, 10.778], [0.784, 9.171, 7.408], [3.167, 4.187, 8.53], [3.989, 5.904, 15.378], [4.466, 4.451, 14.834], [6.188, 0.344, 5.511], [8.029, 0.079, 7.356], [1.421, 7.861, 8.094], [10.471, 4.532, 8.892], [2.064, 2.247, 7.282], [4.922, 0.519, 7.864], [5.862, 1.634, 11.75], [10.311, 8.581, 6.272], [8.949, 4.845, 6.022], [3.718, 6.763, 8.729], [6.358, 9.469, 14.247], [9.15, 7.608, 10.196], [7.756, 4.486, 9.623], [4.338, 0.584, 9.377], [1.906, 10.106, 6.725], [2.13, 1.106, 6.149], [8.808, 0.948, 11.276], [5.07, 1.144, 6.364], [5.334, 5.141, 7.381], [5.001, 9.744, 13.494], [4.749, 8.496, 12.544], [5.569, 1.254, 10.241], [7.254, 5.958, 9.194], [7.746, 10.481, 5.751], [3.649, 1.097, 5.565], [9.071, 6.394, 5.517], [5.16, 5.76, 12.493], [5.222, 3.105, 12.234], [9.815, 1.931, 7.25], [0.899, 1.515, 5.15], [4.912, 0.779, 12.799], [9.45, 4.824, 7.58], [9.256, 0.728, 8.189], [8.181, 7.773, 7.677], [7.981, 8.925, 5.311], [5.25, 6.944, 15.292], [7.429, 1.52, 12.012], [8.751, 1.072, 5.034], [2.873, 9.561, 15.769], [6.883, 8.362, 10.153], [0.88, 3.22, 9.218], [7.369, 0.953, 17.036], [7.14, 9.197, 22.385], [5.492, 7.453, 17.337], [8.89, 6.613, 21.286], [5.388, 1.362, 21.283], [3.704, 4.655, 18.696], [5.388, 6.611, 21.287], [5.482, 3.826, 19.071], [7.12, 4.873, 18.7], [8.75, 9.857, 11.548], [9.484, 5.53, 15.041], [2.634, 6.403, 14.722], [1.887, 10.492, 22.754], [7.112, 3.576, 17.062], [0.143, 5.205, 20.806], [1.894, 6.246, 19.131], [0.139, 9.2, 22.385], [1.888, 6.612, 21.29], [0.136, 10.454, 20.801], [1.979, 1.119, 19.127], [9.027, 3.833, 18.722], [3.637, 10.449, 20.799], [0.139, 3.948, 22.387], [7.14, 2.475, 20.995], [1.886, 2.798, 22.811], [5.378, 6.345, 19.078], [8.826, 7.622, 17.557], [0.118, 1.278, 17.27], [8.909, 6.389, 19.193], [8.89, 8.049, 22.812], [5.526, 2.19, 15.241], [5.388, 10.49, 22.756], [7.075, 10.247, 18.661], [0.14, 7.73, 20.995], [8.841, 1.135, 19.146], [5.375, 0.984, 19.036], [8.887, 10.491, 22.76], [3.532, 10.053, 18.777], [8.89, 1.362, 21.285], [3.639, 9.198, 22.384], [10.613, 10.319, 18.726], [1.889, 8.052, 22.814], [7.174, 8.814, 17.012], [10.558, 8.896, 17.138], [7.141, 10.448, 20.8], [3.638, 7.724, 20.998], [9.719, 3.539, 15.798], [10.396, 6.158, 17.068], [2.267, 2.187, 15.194], [8.844, 2.401, 17.319], [0.138, 2.482, 20.992], [2.029, 2.15, 17.22], [7.104, 4.197, 11.077], [7.14, 7.724, 20.996], [8.886, 5.24, 22.757], [3.944, 2.58, 14.128], [8.862, 9.107, 18.94], [1.817, 9.071, 18.97], [5.389, 2.798, 22.81], [3.635, 5.197, 20.804], [0.162, 5.084, 18.749], [1.605, 3.808, 18.324], [7.136, 5.198, 20.802], [3.638, 2.475, 20.996], [5.387, 5.239, 22.759], [3.637, 3.946, 22.387], [8.89, 2.799, 22.813], [1.886, 1.364, 21.282], [3.904, 5.825, 17.04], [5.389, 8.049, 22.81], [7.139, 3.946, 22.385], [1.889, 5.241, 22.766], [1.721, 7.551, 17.664], [6.444, 3.981, 15.226], [3.385, 8.401, 16.811], [4.338, 8.121, 10.704], [0.147, 5.058, 13.555], [2.215, 5.734, 12.609], [3.786, 3.011, 17.473], [6.24, 7.163, 13.516], [5.596, 2.26, 17.386], [7.539, 10.203, 15.469], [7.227, 6.306, 17.239], [9.442, 10.349, 15.092], [7.69, 5.247, 14.506], [9.51, 7.687, 15.269], [7.856, 7.544, 12.596], [0.429, 2.704, 13.709], [5.281, 9.005, 18.653]]}, "notes_on_the_results": {"known_limit": "Where our DFT code holds a lanthanide's 4f shell in the core, it uses pslibrary's PAW files with an added f projector. That projector was set by agreement with VASP, so a repeat in VASP isn't wholly independent. "}, "run_times": ["melt and quench of 2 cells with the learned potential PET-MAD, 64 runs (161 atoms): 2,188 to 4,863 s each on 4 vCPUs (AMD EPYC, Intel Xeon).", "r²SCAN relaxation in our DFT code, 128 runs (161 atoms): 121 to 919 s each on 16 vCPUs (AMD EPYC, Intel Xeon).", "HSE06 single point in our DFT code, 4 runs (161 atoms): 596 to 662 s each on 16 vCPUs (AMD EPYC)."]}